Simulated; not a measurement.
{"step": "CHCC* → CH* + C2*", "face": "IrAl(110)", "about": "Part of a network of reactions for the thermal atomic layer deposition of IrAl on itself. The slab was cut from the crystal at rev-vdW-DF2's lattice (a = 3.006 Å), and is 6.5 Å thick, with its lowest 50% of atoms held and Al and Ir outermost. In rev-vdW-DF2 it had the lowest surface energy, by only 1 to 3%, of 8 endings of 5 low-index faces that aren't polar, each in its smallest cell, at chemical potentials midway between those of the film's equilibria with its two neighbouring solids. In rev-vdW-DF2's tests of this slab with Cl, CO and an adatom, a finer k-mesh than the energies' moved an energy of adsorption by up to 0.04 eV (2.2%), a wider cell (where the site was the same) by 0.02 eV (1.0%), and more held layers by 0.08 eV (4.1%), where the percentages are of those energies' mean size.", "method": "Plane-wave PAW DFT in our DFT code. rev-vdW-DF2 made the structures and vibrations, from starts that learned potentials proposed, and r²SCAN+rVV10, optB88-vdW and RPBE are single points on those structures. optB88-vdW is close kin to rev-vdW-DF2, so their agreement shows little, and RPBE has no dispersion, so it binds large fragments too weakly. A star marks what is adsorbed. Each fragment is alone in its cell on a clean face, where a film that grows is crowded and rough. Energies are electronic, with no zero-point energy unless they say so. The slab is Al32Ir32, with its lowest 32 atoms held, in a cell of 1.02 nm² by 22.5 Å, with a dipole correction. Its k-mesh is 2×2 shifted for structures and 3×3 for energies, which are extrapolated from a Gaussian smearing of 0.2 eV. Each energy had a search for lower electronic states. rev-vdW-DF2's also tested for a magnet, and the other methods have spin only where it found one. Wavenumbers are with the slab held still, so by the reduced mass the stretch of a bond to one of its atoms is too low, by up to about half where that atom is much the lighter. Reactants and products are each at their lowest found, and apart, from runs that aren't among those timed here. Atoms count as bonded within 1.22 times the sum of their covalent radii plus 0.1 Å, and hollows of different stacking aren't told apart.", "search": "The learned potential PET-MAD began 18 scans and 40 guesses with the bonds half made, and refined the lowest, which it also tried at 24 other places. Another learned potential climbed from 32 copies of the lowest tops. DFT tried 1 of the lowest paths, and a lower one may exist. Moves between sites and conformers are taken to be faster than the step. One calculator jumped between all these structures, which is the likely cause of any warning on its trajectory's energy.", "known_errors": ["Against 15 barriers of small molecules on Ru, Rh, Ir and NiAl, derived from measurements (three are those of functionals that match molecular beams, one of them RPBE), the mean absolute error was 0.41 eV (46% of the mean size) in rev-vdW-DF2, 0.50 (55%) in r²SCAN+rVV10, 0.35 (39%) in optB88-vdW and 0.16 (18%) in RPBE. On average rev-vdW-DF2 put the 7 from the gas 0.56 eV (77%) too low, the 5 splittings on the surface 0.29 eV (31%) too low and the 3 recombinations 0.28 eV (22%) too high. In rev-vdW-DF2, 29 differences between them of over 0.2 eV (0.87 on average) were 58% off, and 86% had the right sign. So rev-vdW-DF2 missed our pass mark (0.2 eV and 25%, with differences under 50% off and 85% right in sign). RPBE met it. Trends between faces are barely tested. No measured case had a halogen, a precursor or a large ligand, or was on Mo or a silicide.", "A random 162 steps were searched again on PET-MAD alone, about three times as hard and from another seed. In rev-vdW-DF2 its top was over 0.1 eV lower (about 14% of a typical barrier) in 24, and that much higher in 11. Only 10 of the lower ones were converged saddles that lead to the products, and those were at most 0.5 eV lower.", "As a test of the program alone, VASP made r²SCAN+rVV10 single points on the same structures for 1099 steps of smaller fragments without spin. Its barriers differed from our DFT code's by a mean 0.004 eV (0.6% of their mean size), and by at most 0.03."], "outcome": "The top is a saddle that was converged on DFT's forces, with a negative curvature along its mode. DFT relaxations from its two sides gave the structures before and after it. Those could stop at 0.05 eV/Å, so either may be a shelf and no true minimum.", "top_above_the_reactants_eV": {"rev-vdW-DF2": 0.86, "r²SCAN+rVV10": 0.77, "optB88-vdW": 0.95, "RPBE": 0.83, "range": "0.18 eV, 21% of their mean size (0.18 eV without RPBE)"}, "reaction_energy_eV": {"rev-vdW-DF2": -0.23, "r²SCAN+rVV10": -0.42, "optB88-vdW": -0.18, "RPBE": -0.27, "range": "0.24 eV, 87% of their mean size (0.24 eV without RPBE)", "signs": "agree"}, "rates": {"about": "By transition-state theory, at kT/h over the highest in free energy of the top and the two sides, with no tunnelling, diffusion or count of equivalent paths. Where two fragments meet, a constant is per site, and is to be multiplied by both coverages. The adsorbate's atoms vibrate harmonically on a rigid slab, with imaginary modes and those under 50 cm⁻¹ raised to that, which understates the entropy of what is loosely bound.", "°C": [200, 300, 400], "forward": {"rev-vdW-DF2_zero_point_change_to_the_top_eV": -0.05, "rev-vdW-DF2_prefactor_over_the_top_at_300_°C_per_s": "4.7e+12", "log10_rate_constant_per_s": {"rev-vdW-DF2": [4.1, 5.6, 6.7], "r²SCAN+rVV10": [5.0, 6.4, 7.3], "optB88-vdW": [3.1, 4.8, 6.0], "RPBE": [4.3, 5.8, 6.9], "range": [1.9, 1.6, 1.3], "range_without_RPBE": [1.9, 1.6, 1.3]}}, "backward": {"rev-vdW-DF2_zero_point_change_to_the_top_eV": -0.01, "rev-vdW-DF2_prefactor_over_the_top_at_300_°C_per_s": "3.6e+12", "log10_rate_constant_per_s": {"rev-vdW-DF2": [1.1, 3.1, 4.5], "r²SCAN+rVV10": [0.0, 2.2, 3.7], "optB88-vdW": [0.7, 2.8, 4.3], "RPBE": [0.9, 3.0, 4.4], "range": [1.1, 0.9, 0.8], "range_without_RPBE": [1.1, 0.9, 0.8]}}}, "in_rev-vdW-DF2": {"apart": {"CHCC*": "C to 1 Al and 2 Ir; C to 1 Al; C to 1 Al and 1 Ir", "CH*": "C to 2 Ir", "C2*": "C to 2 Al and 1 Ir (×2)"}, "along_the_path": {"before": {"eV_against_the_top_on_the_structures_mesh": -0.94, "parting_C2–C3_Å": 1.42, "bonded": "C to 2 Al and 1 Ir; C to 1 Al and 1 Ir; C to 2 Ir"}, "top": {"eV_against_the_top_on_the_structures_mesh": 0.0, "parting_C2–C3_Å": 1.99, "bonded": "C to 2 Al and 1 Ir (×2); C to 2 Ir"}, "after": {"eV_against_the_top_on_the_structures_mesh": -0.7, "parting_C2–C3_Å": 2.87, "bonded": "C to 2 Al and 1 Ir (×2); C to 1 Al and 2 Ir"}}, "at_the_top": {"bonds_to_the_slab_Å": {"C1–Ir(s)": [2.0], "C1–Al(s)": [2.11, 2.22], "C2–Ir(s)": [2.06], "C2–Al(s)": [2.22, 2.35], "C3–Ir(s)": [1.96, 2.08]}, "own_bonds_Å": {"C1–C2": 1.3, "C3–H4": 1.09}, "bader_charge_e": -1.55, "bader_charges_e": {"C1": -0.73, "C2": -0.55, "C3": -0.39, "H4": 0.11}, "work_function_eV": {"clean": 5.22, "with_it": 4.94}, "d_band_centre_of_the_bonded_atoms_when_clean_eV": -1.69, "largest_move_of_a_slab_atom_Å": 0.28, "wavenumbers_cm-1": "469i 233 368 410 415 469 490 609 683 919 1548 3066", "structure_Å": "C1 0.00 0.00 1.11; C2 -1.01 0.81 1.25; C3 -1.38 2.76 1.34; H4 -1.54 2.80 2.42; Al(s) 0.50 1.61 -0.17; Al(s) -1.55 -1.04 -0.09; Ir(s) 1.20 -0.97 -0.15; Ir(s) -2.39 1.60 -0.07; Ir(s) -0.66 3.88 -0.11"}}, "run_times": ["a search for a fragment's poses with the learned potential PET-MAD (68 atoms): 236 s on 16 vCPUs (Intel Xeon).", "a search for a step's saddles with the learned potential PET-MAD (68 atoms): 195 s on 16 vCPUs (AMD EPYC).", "rev-vdW-DF2 search for a saddle and its ends in our DFT code, with the learned potential PET-MAD choosing the steps (68 atoms): 171 s on 16 vCPUs (AMD EPYC).", "rev-vdW-DF2 relaxation of a slab in our DFT code (64 atoms): 18 s on 16 vCPUs (AMD EPYC).", "rev-vdW-DF2 single point on a slab in our DFT code, with a search for lower electronic states, 3 runs (64 to 68 atoms): 18 to 503 s each on 16 vCPUs (AMD EPYC, Intel Xeon).", "r²SCAN+rVV10 single point on a slab in our DFT code, with a search for lower electronic states, 2 runs (64 to 68 atoms): 67 to 82 s each on 16 vCPUs (AMD EPYC).", "optB88-vdW single point on a slab in our DFT code, with a search for lower electronic states, 2 runs (64 to 68 atoms): 24 to 100 s each on 16 vCPUs (AMD EPYC, Intel Xeon).", "RPBE single point on a slab in our DFT code, with a search for lower electronic states, 2 runs (64 to 68 atoms): 18 to 84 s each on 16 vCPUs (AMD EPYC, Intel Xeon).", "searches for saddles and their ends with a learned potential, and not DFT (68 atoms): 5 s on one shared H100.", "rev-vdW-DF2 force constants of an adsorbate by finite differences in our DFT code (68 atoms): 592 s on 16 vCPUs (Intel Xeon)."]}